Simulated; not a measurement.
{"material": "La₀.₅Bi₀.₅Ga₀.₂₅Sc₀.₇₅O₃/Sr₀.₅Pb₀.₅HfO₃ on La₀.₅Bi₀.₅Ga₀.₂₅Sc₀.₇₅O₃(001)", "family": "junctions of perovskite oxides", "design": {"substrate": "La0.5Bi0.5Ga0.25Sc0.75O3", "face": "001", "first": "La0.5Bi0.5Ga0.25Sc0.75O3", "second": "Sr0.5Pb0.5HfO3"}, "junction": "La₀.₅Bi₀.₅Ga₀.₂₅Sc₀.₇₅O₃/Sr₀.₅Pb₀.₅HfO₃ on La₀.₅Bi₀.₅Ga₀.₂₅Sc₀.₇₅O₃(001)", "structure": "perovskite", "substrate": "La₀.₅Bi₀.₅Ga₀.₂₅Sc₀.₇₅O₃", "face": "(001)", "method": {"program": "dft", "version": "0.2.0 for most permittivities and relaxations of superlattices", "settings": "PAW at 520 eV. Each layer is relaxed in r²SCAN as a strained bulk crystal. Its band edges are those of a dielectric-dependent hybrid, which is PBE0 with its share of exact exchange set once to the inverse of the layer's electronic permittivity in r²SCAN. r²SCAN adds the shifts from a finer k-mesh and from spin–orbit coupling. The potentials at the atoms of an r²SCAN superlattice line up the two layers, whose middles are held while the interfaces relax, and the barriers are the mean of its two interfaces'."}, "check_against_measurements": {"summary": "The barrier for holes was compared with five measured junctions (Schafranek et al., 2011; Treske et al., 2015; Baniecki et al., 2017; Kim et al., 2019; Hoffmann et al., 2026), which are too few for a verdict. Two of the five are photoemission values that their authors think 0.3 and 0.4 eV too small, and two more junctions were left out since laboratories disagree. Its mean error was 0.58 eV in a value, more than the measured values' mean size of 0.34 eV, and 0.43 eV in a change between two junctions, which beats predicting no change (0.73 eV) only through one of the five. Two barriers calculated as 1.1 eV were measured as 0.16 and 0.30 eV, and one calculated as −0.54 eV as 0.15 eV. HSE06, which hadn't been chosen beforehand, did better on the same five, with 0.37 eV in a value and 0.16 eV in a change. The barrier for electrons did worse than predicting no change, with a mean error of 1.2 eV on six junctions, whose values were derived from valence offsets and gaps, or from tunnelling fits that their authors call underestimates (Kim et al., 2017 and 2019; Cho et al., 2021). Alloys and the gaps are unchecked.", "properties": {"barrier for holes": {"bar": "missed, with too few cases, an error in a change of 0.43 eV, against a bar of 0.35 and 0.73 for predicting no change, and an error in a value of 0.58 eV, against a bar of 0.17", "least_change_taken_as_resolved": "0.75 eV"}}, "failed": {"barrier for electrons": "an error in a change of 0.83 eV, against a bar of 0.13 and 0.27 for predicting no change"}}, "warnings": "An alloy is one small ordered cell, the interfaces are undoped, and the atoms don't vibrate. Whether a layer could be grown, or would relax its strain, separate or take another structure, is untested. Each bulk layer keeps a centre of inversion, so a ferroelectric is calculated unpolarised. The superlattice's free planes can polarise. In five junctions with a titanate, barring their moves in the plane changed the r²SCAN line-up by up to 0.05 eV. Relaxed in the DFT code's r²SCAN, eleven alloys' lattice constants lay from 0.1% below to 0.8% above the interpolated ones, so an alloy's strains can be out by that much. Two B cations in equal amounts are in rock-salt order, whose gap may be far from a random alloy's. The layers share an AO plane at one interface and a BO₂ plane at the other, and the barriers are the mean of the two. Those planes leave no charge even where the cations' valences differ, so any electron gas is left out.", "definitions": "The barrier for electrons is the second layer's conduction edge less the first's, and that for holes is the first's valence edge less the second's. Of the four methods, the last is the result, and the only one that the check against measurements speaks of. The substrate only sets the lattice in the plane. Strain is positive under tension, against a lattice that in an alloy is interpolated linearly between calculated ones.", "barriers_from_the_first_layer_into_the_second_eV": {"r²SCAN": {"electrons": 0.105, "holes": 0.045}, "HSE06": {"electrons": 0.028, "holes": 0.008}, "dielectric-dependent hybrid": {"electrons": 0.075, "holes": 0.072}, "that hybrid with spin–orbit coupling": {"electrons": 0.02, "holes": 0.068}}, "calculated_alignment": "between straddling and staggered, as one barrier is under 0.1 eV", "layers": [{"material": "La₀.₅Bi₀.₅Ga₀.₂₅Sc₀.₇₅O₃", "is_an_ordered_model_of_an_alloy": true, "strains_along_the_cell_vectors_in_the_plane_percent": [0.0, 0.0], "principal_strains_in_the_plane_percent": [-0.0, -0.0], "strain_along_the_growth_percent": 0.18, "mean_bonds_A": {"Ga–O": 2.02, "Sc–O": 2.103}, "mean_B_O_B_angles_degrees": {"in the plane": 148.3, "across the plane": 148.5}, "electronic_permittivity_r2scan": 5.36, "share_of_exact_exchange": 0.187, "orbitals_of_the_edges_r2scan": {"valence": {"O 2p": 0.81, "La 4f": 0.009, "Bi 6s": 0.165}, "conduction": {"O 2s": 0.056, "O 2p": 0.122, "Ga 4p": 0.006, "Sc 3d": 0.167, "La 5d": 0.061, "La 4f": 0.022, "Bi 6p": 0.558}}, "gap_eV": {"r²SCAN": 3.537, "HSE06": 4.247, "dielectric-dependent hybrid": 4.491, "that hybrid with spin–orbit coupling": 3.816}, "structure_before_relaxing_A": {"symbols": ["O", "O", "O", "O", "O", "O", "O", "O", "O", "O", "O", "O", "Ga", "Sc", "Sc", "Sc", "La", "Bi", "La", "Bi"], "cell": [[5.661, 0.0, 0.0], [0.0, 5.661, 0.0], [0.0, 0.0, 8.005]], "positions": [[1.273725, 1.556775, -0.200147], [4.104225, 1.273725, 0.200147], [1.556775, 4.387275, -0.200147], [4.387275, 4.104225, 0.200147], [0.283019, 0.0, 2.00125], [2.547481, 2.8305, 2.00125], [1.273725, 1.556775, 4.202647], [4.104225, 1.273725, 3.802353], [1.556775, 4.387275, 4.202647], [4.387275, 4.104225, 3.802353], [-0.283019, 0.0, 6.00375], [3.113519, 2.8305, 6.00375], [0.0, 0.0, 0.0], [2.8305, 2.8305, 0.0], [0.0, 0.0, 4.0025], [2.8305, 2.8305, 4.0025], [2.8305, 0.0, 2.00125], [0.0, 2.8305, 2.00125], [2.8305, 0.0, 6.00375], [0.0, 2.8305, 6.00375]]}, "structure_after_relaxing_A": {"symbols": ["O", "O", "O", "O", "O", "O", "O", "O", "O", "O", "O", "O", "Ga", "Sc", "Sc", "Sc", "La", "Bi", "La", "Bi"], "cell": [[5.661, 0.0, 0.0], [0.0, 5.661, 0.0], [0.004699, -0.024687, 8.019381]], "positions": [[1.117425, 1.621058, 7.607409], [4.015354, 1.123867, 0.338727], [1.650345, 4.512445, 7.680654], [4.548273, 4.015255, 0.411972], [0.492076, 0.181693, 1.939477], [2.239595, 2.942896, 1.994279], [1.12589, 1.697246, 4.498902], [3.906719, 1.066019, 3.693814], [1.75898, 4.570294, 4.325568], [4.539809, 3.939067, 3.520479], [5.173623, -0.20638, 6.079904], [3.426104, 2.693417, 6.025102], [-0.0, 0.0, -0.0], [2.8305, 2.8305, 0.0], [0.002349, -0.012344, 4.009691], [2.832849, 2.818156, 4.009691], [2.875965, -0.216693, 1.994525], [-0.038419, 2.612755, 1.939628], [2.789733, 0.192005, 6.024856], [0.043117, 3.023557, 6.079754]]}}, {"material": "Sr₀.₅Pb₀.₅HfO₃", "is_an_ordered_model_of_an_alloy": true, "strains_along_the_cell_vectors_in_the_plane_percent": [-2.35, -2.35], "principal_strains_in_the_plane_percent": [-2.35, -2.35], "strain_along_the_growth_percent": 2.39, "mean_bonds_A": {"Hf–O": 2.071}, "mean_B_O_B_angles_degrees": {"in the plane": 154.1, "across the plane": 171.1}, "electronic_permittivity_r2scan": 4.92, "share_of_exact_exchange": 0.203, "orbitals_of_the_edges_r2scan": {"valence": {"O 2p": 0.758, "Pb 6s": 0.235}, "conduction": {"O 2s": 0.115, "O 2p": 0.099, "Hf 5s": 0.006, "Hf 6s": 0.011, "Hf 5d": 0.052, "Sr 5s": 0.057, "Pb 6p": 0.654}}, "gap_eV": {"r²SCAN": 3.687, "HSE06": 4.282, "dielectric-dependent hybrid": 4.638, "that hybrid with spin–orbit coupling": 3.904}, "structure_before_relaxing_A": {"symbols": ["O", "O", "O", "O", "O", "O", "O", "O", "O", "O", "O", "O", "Hf", "Hf", "Hf", "Hf", "Sr", "Pb", "Sr", "Pb"], "cell": [[5.661, 0.0, 0.0], [0.0, 5.661, 0.0], [0.0, 0.0, 8.315608]], "positions": [[1.273725, 1.556775, -0.207895], [4.104225, 1.273725, 0.207895], [1.556775, 4.387275, -0.207895], [4.387275, 4.104225, 0.207895], [0.283043, 0.0, 2.078902], [2.547457, 2.8305, 2.078902], [1.556775, 1.273725, 4.365699], [4.387275, 1.556775, 3.949909], [1.273725, 4.104225, 4.365699], [4.104225, 4.387275, 3.949909], [-0.283043, 0.0, 6.236706], [3.113543, 2.8305, 6.236706], [0.0, 0.0, 0.0], [2.8305, 2.8305, 0.0], [0.0, 0.0, 4.157804], [2.8305, 2.8305, 4.157804], [2.8305, 0.0, 2.078902], [0.0, 2.8305, 2.078902], [2.8305, 0.0, 6.236706], [0.0, 2.8305, 6.236706]]}, "structure_after_relaxing_A": {"symbols": ["O", "O", "O", "O", "O", "O", "O", "O", "O", "O", "O", "O", "Hf", "Hf", "Hf", "Hf", "Sr", "Pb", "Sr", "Pb"], "cell": [[5.661, 0.0, 0.0], [0.0, 5.661, 0.0], [0.0, -0.036171, 8.393781]], "positions": [[1.111522, 1.683751, 8.292502], [3.913571, 1.084406, 0.086674], [1.747429, 4.540423, 8.307107], [4.549478, 3.941078, 0.101279], [0.147883, -0.009043, 2.098445], [2.652382, 2.821457, 2.098445], [1.747429, 1.06632, 4.283565], [4.549478, 1.701837, 4.095612], [1.111522, 3.922992, 4.298169], [3.913571, 4.558509, 4.110216], [5.513117, -0.027128, 6.295336], [3.008618, 2.803372, 6.295336], [0.0, 0.0, -0.0], [2.8305, 2.8305, -0.0], [0.0, -0.018085, 4.196891], [2.8305, 2.812415, 4.196891], [2.814152, -0.009043, 2.098445], [0.068974, 2.821457, 2.098445], [2.846848, -0.027128, 6.295336], [-0.068974, 2.803372, 6.295336]]}}], "superlattice": {"thicknesses_A": {"La₀.₅Bi₀.₅Ga₀.₂₅Sc₀.₇₅O₃": 22.1, "Sr₀.₅Pb₀.₅HfO₃": 27.3}, "atoms_held": [1, 3, 6, 8, 11, 14, 17, 20, 23, 26, 29, 31, 34, 36, 39, 42, 45, 48, 51, 53, 56, 59, 63, 66, 70, 73, 76, 79, 82, 85, 89, 92, 95, 98, 102, 105, 108, 111, 115, 118], "structure_before_relaxing_A": {"symbols": ["O", "O", "O", "O", "O", "O", "O", "O", "O", "O", "O", "O", "O", "O", "O", "O", "O", "O", "O", "O", "O", "O", "O", "O", "O", "O", "O", "O", "O", "O", "O", "O", "O", "Ga", "Ga", "Ga", "Sc", "Sc", "Sc", "Sc", "Sc", "Sc", "Sc", "Sc", "La", "La", "La", "Bi", "Bi", "Bi", "La", "La", "Bi", "Bi", "Bi", "O", "O", "O", "O", "O", "O", "O", "O", "O", "O", "O", "O", "O", "O", "O", "O", "O", "O", "O", "O", "O", "O", "O", "O", "O", "O", "O", "O", "O", "O", "O", "O", "O", "O", "O", "O", "O", "O", "O", "Hf", "Hf", "Hf", "Hf", "Hf", "Hf", "Hf", "Hf", "Hf", "Hf", "Hf", "Hf", "Hf", "Sr", "Sr", "Sr", "Pb", "Pb", "Pb", "Sr", "Sr", "Sr", "Sr", "Pb", "Pb", "Pb"], "cell": [[5.661, 0.0, 0.0], [0.0, 5.661, 0.0], [0.012922, -0.185445, 49.333086]], "positions": [[1.125648, 1.4603, 48.921114], [1.117425, 1.621058, 7.607409], [1.122124, 1.596371, 15.62679], [4.020053, 1.09918, 8.358108], [4.024752, 1.074493, 16.377489], [1.658568, 4.351687, 48.994359], [1.650345, 4.512445, 7.680654], [1.655044, 4.487758, 15.700035], [4.552972, 3.990568, 8.431353], [4.557671, 3.965881, 16.450734], [0.492076, 0.181693, 1.939477], [0.496775, 0.157006, 9.958858], [0.501474, 0.132319, 17.978239], [2.239595, 2.942896, 1.994279], [2.244294, 2.918209, 10.01366], [2.248993, 2.893522, 18.033041], [1.12589, 1.697246, 4.498902], [1.130589, 1.672559, 12.518283], [1.135288, 1.647872, 20.537664], [3.906719, 1.066019, 3.693814], [3.911418, 1.041332, 11.713195], [3.916117, 1.016645, 19.732576], [1.75898, 4.570294, 4.325568], [1.763679, 4.545607, 12.344949], [1.768378, 4.52092, 20.36433], [4.539809, 3.939067, 3.520479], [4.544508, 3.91438, 11.53986], [4.549207, 3.889693, 19.559241], [5.173623, 5.45462, 6.079904], [5.178322, 5.429933, 14.099285], [3.426104, 2.693417, 6.025102], [3.430803, 2.66873, 14.044483], [3.435502, 2.644043, 22.063864], [0.0, 0.0, -0.0], [0.004699, -0.024687, 8.019381], [0.009398, -0.049374, 16.038762], [2.835199, 2.805813, 8.019381], [2.839898, 2.781126, 16.038762], [0.002349, -0.012344, 4.009691], [0.007048, -0.037031, 12.029072], [0.011747, -0.061718, 20.048453], [2.832849, 2.818156, 4.009691], [2.837548, 2.793469, 12.029072], [2.842247, 2.768782, 20.048453], [2.875965, 5.444307, 1.994525], [2.880664, 5.41962, 10.013906], [2.885363, 5.394933, 18.033287], [5.622581, 2.612755, 1.939628], [5.62728, 2.588068, 9.959009], [5.631979, 2.563381, 17.97839], [2.789733, 0.192005, 6.024856], [2.794432, 0.167318, 14.044237], [0.043117, 3.023557, 6.079754], [0.047816, 2.99887, 14.099135], [0.052515, 2.974183, 22.118516], [1.124444, 1.64299, 24.050464], [1.124444, 1.606819, 32.444245], [1.124444, 1.570648, 40.838026], [3.926493, 1.007474, 24.238417], [3.926493, 0.971303, 32.632198], [3.926493, 0.935132, 41.025979], [3.913571, 1.084406, 0.086674], [1.760351, 4.499662, 24.065069], [1.760351, 4.463491, 32.45885], [1.760351, 4.42732, 40.852631], [4.5624, 3.864146, 24.253022], [4.5624, 3.827975, 32.646803], [4.5624, 3.791804, 41.040584], [4.549478, 3.941078, 0.101279], [0.160805, -0.085975, 26.250188], [0.160805, -0.122146, 34.643969], [0.160805, -0.158317, 43.03775], [2.665304, 2.744525, 26.250188], [2.665304, 2.708354, 34.643969], [2.665304, 2.672183, 43.03775], [1.760351, 0.989388, 28.435308], [1.760351, 0.953217, 36.829089], [1.760351, 0.917046, 45.22287], [4.5624, 1.624905, 28.247355], [4.5624, 1.588734, 36.641136], [4.5624, 1.552563, 45.034917], [1.124444, 3.84606, 28.449912], [1.124444, 3.809889, 36.843693], [1.124444, 3.773718, 45.237474], [3.926493, 4.481577, 28.261959], [3.926493, 4.445406, 36.65574], [3.926493, 4.409235, 45.049521], [5.526039, -0.067889, 22.053298], [5.526039, -0.10406, 30.447079], [5.526039, -0.140231, 38.84086], [5.526039, -0.176402, 47.234641], [3.02154, 2.72644, 30.447079], [3.02154, 2.690269, 38.84086], [3.02154, 2.654098, 47.234641], [0.012922, -0.076932, 24.151743], [0.012922, -0.113103, 32.545524], [0.012922, -0.149274, 40.939305], [2.843422, 2.753568, 24.151743], [2.843422, 2.717397, 32.545524], [2.843422, 2.681226, 40.939305], [2.8305, 2.8305, -0.0], [0.012922, -0.095017, 28.348634], [0.012922, -0.131188, 36.742415], [0.012922, -0.167359, 45.136196], [2.843422, 2.735483, 28.348634], [2.843422, 2.699312, 36.742415], [2.843422, 2.663141, 45.136196], [2.827074, -0.085975, 26.250188], [2.827074, -0.122146, 34.643969], [2.827074, -0.158317, 43.03775], [0.081896, 2.744525, 26.250188], [0.081896, 2.708354, 34.643969], [0.081896, 2.672183, 43.03775], [2.85977, -0.067889, 22.053298], [2.85977, -0.10406, 30.447079], [2.85977, -0.140231, 38.84086], [2.85977, -0.176402, 47.234641], [5.604948, 2.72644, 30.447079], [5.604948, 2.690269, 38.84086], [5.604948, 2.654098, 47.234641]]}, "structure_after_relaxing_A": {"symbols": ["O", "O", "O", "O", "O", "O", "O", "O", "O", "O", "O", "O", "O", "O", "O", "O", "O", "O", "O", "O", "O", "O", "O", "O", "O", "O", "O", "O", "O", "O", "O", "O", "O", "Ga", "Ga", "Ga", "Sc", "Sc", "Sc", "Sc", "Sc", "Sc", "Sc", "Sc", "La", "La", "La", "Bi", "Bi", "Bi", "La", "La", "Bi", "Bi", "Bi", "O", "O", "O", "O", "O", "O", "O", "O", "O", "O", "O", "O", "O", "O", "O", "O", "O", "O", "O", "O", "O", "O", "O", "O", "O", "O", "O", "O", "O", "O", "O", "O", "O", "O", "O", "O", "O", "O", "O", "Hf", "Hf", "Hf", "Hf", "Hf", "Hf", "Hf", "Hf", "Hf", "Hf", "Hf", "Hf", "Hf", "Sr", "Sr", "Sr", "Pb", "Pb", "Pb", "Sr", "Sr", "Sr", "Sr", "Pb", "Pb", "Pb"], "cell": [[5.661, 0.0, 0.0], [0.0, 5.661, 0.0], [0.012922, -0.185445, 49.333086]], "positions": [[1.144877, 1.459389, 49.124611], [1.117425, 1.621058, 7.607409], [1.093478, 1.618065, 15.653125], [4.020053, 1.09918, 8.358108], [4.009021, 1.076741, 16.36519], [1.655344, 4.347611, 49.125143], [1.650345, 4.512445, 7.680654], [1.638197, 4.497805, 15.705447], [4.552972, 3.990568, 8.431353], [4.519245, 3.999374, 16.466794], [0.433528, 0.244659, 1.950686], [0.496775, 0.157006, 9.958858], [0.468237, 0.17262, 17.955451], [2.315794, 2.876723, 1.966593], [2.244294, 2.918209, 10.01366], [2.287575, 2.866146, 18.025507], [1.108478, 1.716802, 4.464142], [1.130589, 1.672559, 12.518283], [1.047233, 1.708598, 20.363566], [3.899394, 1.06742, 3.691268], [3.911418, 1.041332, 11.713195], [3.919387, 1.021432, 19.710587], [1.76067, 4.580159, 4.281389], [1.763679, 4.545607, 12.344949], [1.755302, 4.523317, 20.250035], [4.501203, 3.978283, 3.518846], [4.544508, 3.91438, 11.53986], [4.630747, 3.802186, 19.804915], [5.176311, 5.476641, 6.084801], [5.178322, 5.429933, 14.099285], [3.421892, 2.683616, 6.02137], [3.430803, 2.66873, 14.044483], [3.328057, 2.724874, 22.105359], [0.0351, -0.032642, -0.086871], [0.004699, -0.024687, 8.019381], [-0.019929, -0.062687, 16.019335], [2.835199, 2.805813, 8.019381], [2.86436, 2.796938, 16.038683], [-0.019025, -0.04148, 4.025185], [0.007048, -0.037031, 12.029072], [0.027961, -0.039553, 20.031221], [2.872251, 2.832803, 4.005095], [2.837548, 2.793469, 12.029072], [2.786946, 2.758282, 20.056847], [2.904683, 5.458057, 1.985741], [2.880664, 5.41962, 10.013906], [2.866001, 5.406745, 18.037504], [5.731254, 2.474019, 1.853957], [5.62728, 2.588068, 9.959009], [5.699125, 2.474222, 17.992115], [2.787652, 0.184606, 6.009912], [2.794432, 0.167318, 14.044237], [0.050865, 2.989256, 6.063265], [0.047816, 2.99887, 14.099135], [-0.130128, 3.076127, 21.851836], [1.195002, 1.603181, 23.799568], [1.124444, 1.606819, 32.444245], [1.120375, 1.573456, 40.836467], [3.970017, 1.059417, 24.361868], [3.926493, 0.971303, 32.632198], [3.924501, 0.938107, 41.028256], [4.059628, 1.195681, 0.233544], [1.736716, 4.483819, 24.026664], [1.760351, 4.463491, 32.45885], [1.757649, 4.429027, 40.860857], [4.529567, 3.923376, 24.426268], [4.5624, 3.827975, 32.646803], [4.555866, 3.796248, 41.055023], [4.44694, 4.10513, 0.277076], [0.263794, -0.015733, 26.261203], [0.160805, -0.122146, 34.643969], [0.166199, -0.128412, 43.057], [2.59786, 2.701972, 26.259375], [2.665304, 2.708354, 34.643969], [2.657228, 2.653484, 43.037312], [1.772181, 0.982678, 28.501827], [1.760351, 0.953217, 36.829089], [1.749212, 0.933368, 45.266229], [4.555252, 1.608851, 28.239202], [4.5624, 1.588734, 36.641136], [4.566393, 1.566117, 45.039994], [1.131899, 3.844879, 28.460383], [1.124444, 3.809889, 36.843693], [1.131625, 3.786751, 45.263857], [3.95994, 4.452648, 28.215144], [3.926493, 4.445406, 36.65574], [3.919677, 4.417555, 45.026607], [5.321598, -0.296643, 22.104241], [5.511326, -0.133309, 30.449366], [5.526039, -0.140231, 38.84086], [5.443345, -0.23673, 47.271242], [3.037526, 2.753907, 30.449409], [3.02154, 2.690269, 38.84086], [3.063122, 2.659515, 47.216697], [0.00707, -0.033907, 24.173582], [0.012922, -0.113103, 32.545524], [0.010248, -0.148214, 40.95372], [2.848926, 2.781389, 24.178191], [2.843422, 2.717397, 32.545524], [2.839821, 2.682238, 40.934695], [2.814892, 2.835336, -0.086677], [0.031454, -0.091246, 28.34883], [0.012922, -0.131188, 36.742415], [0.000663, -0.155278, 45.187237], [2.837181, 2.726182, 28.350178], [2.843422, 2.699312, 36.742415], [2.84975, 2.66984, 45.117249], [2.842128, -0.094791, 26.255193], [2.827074, -0.122146, 34.643969], [2.81567, -0.149669, 43.041012], [0.048823, 2.741785, 26.268776], [0.081896, 2.708354, 34.643969], [0.074489, 2.658995, 43.04121], [2.784055, 0.121768, 22.090598], [2.876499, -0.120871, 30.454671], [2.85977, -0.140231, 38.84086], [2.860765, -0.160865, 47.248836], [5.604994, 2.744183, 30.448642], [5.604948, 2.690269, 38.84086], [5.644993, 2.731606, 47.236101]]}}, "run_times": ["r²SCAN relaxation of a strained layer in the DFT code, 4 runs (20 atoms): 33 to 134 s each on 16 vCPUs (AMD EPYC).", "r²SCAN bands and permittivity of a strained layer in the DFT code, 2 runs (20 atoms): 139 to 157 s each on 16 vCPUs (AMD EPYC).", "r²SCAN, HSE06, dielectric-dependent hybrid and spin–orbit levels of a strained layer in the DFT code, 2 runs (20 atoms): 209 to 281 s each on 16 vCPUs (AMD EPYC).", "r²SCAN relaxation of the superlattice (120 atoms): 358 s on 16 vCPUs (AMD EPYC)."]}